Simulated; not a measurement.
{"formula": "LiSrTa2O6F", "space_group": "Imma", "property": "relaxed structure and formation energy", "method": {"name": "r²SCAN", "program": "dft", "known_error": "On oxides and halides in our tests, it missed measured formation enthalpies by 0.07 eV per atom and volumes by 1% on average. Its competing phases and elements may have used any of our builds. Put on one zero, their energies agreed within 0.13 meV per atom in nine of ten, but about one magnetic run in fifty ended in another state."}, "notes": ["A learned potential took the relaxation's first steps, and DFT finished it. No distortion of lower symmetry was looked for, except any that an order of spins or orbitals brings, so the crystal may be unstable against one.", "The values with spin–orbit coupling rest on a further run, with no atom moved. All the others leave it out.", "The hull is built from a list of measured and predicted phases of these elements, in the same method. Most of those were relaxed by a learned potential and then loosely by DFT, which in a few left the potential's cell as it was.", "In our tests the cohesive energies of 22 transition metals missed by 0.4 eV per atom on average, and a compound carries its elements' errors in proportion.", "A label such as Ta1 counts that element's sites, in the structure's order.", "Our list of phases has no other structure of this formula, so none was compared.", "The relaxed crystal is itself among the listed phases, one from the Materials Project.", "In a wide-gap oxide of Ti, V, Nb, Ta, Mo or W, the gap in r²SCAN is typically 0 to 15% below the measured edge of absorption, by our tests."], "values": {"formation_energy_eV_per_atom": -3.243, "energy_above_hull_meV_per_atom": 30, "cohesive_energy_eV_per_atom": 6.63, "band_gap_eV": 4.21, "gap_is_direct": false, "least_direct_gap_eV": 4.53, "density_g_per_cm3": 6.64, "volume_Å3_per_atom": 12.99, "magnetic_order": "none", "formation_energy_with_spin_orbit_eV_per_atom": -3.241, "band_gap_with_spin_orbit_eV": 4.14, "least_direct_gap_with_spin_orbit_eV": 4.36, "dimensions_of_bonding": 3, "is_polar": false, "nearest_neighbours_Å": {"Ta–O": 1.97, "Li–F": 2.11, "Sr–F": 2.43}, "neighbours": {"Li": "2 F at 2.11 Å (180° apart) and 6 O at 2.69 Å", "Sr": "2 F at 2.43 Å and 6 O at 2.64 Å", "Ta1 and Ta2": "6 O at 1.97 to 1.98 Å [TaO₆ octahedron, angles 87 to 93°]", "O1": "2 Ta at 1.97 Å (142° apart) and 2 Li at 2.69 Å", "O2": "2 Ta at 1.98 Å (136° apart) and 2 Sr at 2.64 Å", "O3": "2 Ta at 1.97 and 1.98 Å (138° apart), 1 Sr at 2.64 Å and 1 Li at 2.69 Å", "F": "2 Li at 2.11 Å (121° apart) and 2 Sr at 2.43 Å"}, "shortest_distances_of_other_pairs_Å": {"Li–Li": 3.68, "Sr–Ta": 3.68, "Ta–Ta": 3.68, "Li–Sr": 3.7, "Li–Ta": 3.7, "Sr–Sr": 3.72}, "lowest_mixture_of_other_formulas": [{"formula": "SrTa2O6", "space_group": "Pnma", "share_of_atoms": 0.818, "formation_energy_eV_per_atom": -3.296, "structure_is_from": "the Materials Project"}, {"formula": "LiF", "space_group": "Fm-3m", "share_of_atoms": 0.182, "formation_energy_eV_per_atom": -3.171, "structure_is_from": "the Materials Project"}], "energy_above_that_mixture_meV_per_atom": 30}, "structure": {"cell": {"a": 7.352, "b": 7.449, "c": 10.438}, "sites": [["Li", "4c", 0.25, 0.25, 0.25], ["Sr", "4a", 0, 0, 0], ["Ta", "4b", 0, 0, 0.5], ["Ta", "4d", 0.25, 0.25, 0.75], ["O", "4e", 0, 0.25, 0.4384], ["O", "4e", 0, 0.25, 0.8212], ["O", "16j", 0.1941, 0.0603, 0.6244], ["F", "4e", 0, 0.25, 0.1502]], "relaxed_in": "r²SCAN", "before_relaxation": {"source": "a calculated one from the Materials Project", "space_group": "Imma", "cell": {"a": 7.421, "b": 7.526, "c": 10.536}, "sites": [["Li", "4c", 0.25, 0.25, 0.25], ["Sr", "4a", 0, 0, 0], ["Ta", "4b", 0, 0, 0.5], ["Ta", "4d", 0.25, 0.25, 0.75], ["O", "4e", 0, 0.25, 0.4386], ["O", "4e", 0, 0.25, 0.8211], ["O", "16j", 0.1938, 0.0608, 0.6243], ["F", "4e", 0, 0.25, 0.1494]]}}, "notes_on_the_results": {"notes": ["Through its 6 O and 2 F, Li shares edges with 2 Li, 4 Sr and 6 Ta. Through its 6 O and 2 F, Sr shares edges with 4 Li, 2 Sr and 6 Ta. Through its 6 O, Ta1 shares edges with 4 Li and 2 Sr, and corners with 6 Ta (Ta–O–Ta 138 to 142°). Through its 6 O, Ta2 shares edges with 2 Li and 4 Sr, and corners with 6 Ta (Ta–O–Ta 136 to 138°).", "The formation energy is relative to bcc Li, fcc Sr (ferromagnetic in r²SCAN, unlike the real metal; the moments lower that metal by about 8 meV per Sr atom), bcc Ta, O₂ molecules and F₂ molecules.", "No moments survive from a start with parallel spins.", "The band gap is indirect, from a point near k = (0, 0.75, 0) to Γ. The least direct gap lies at the zone-boundary point k = (0, 0.5, 0.5). Here k is in the reciprocal axes of the conventional cell."]}, "run_times": {"relaxation_and_ground_state": ["The learned potential PET-MAD, first guess at the structure, which DFT may not use (22 atoms): 10 s on 4 vCPUs (Intel Xeon).", "r²SCAN single point, 3 runs (22 atoms): from 11 s (3×3×3 k-mesh) to 26 s (3×3×3 k-mesh, spin-polarised) on 4 vCPUs (Intel Xeon), summing to 60 s.", "r²SCAN relaxation (22 atoms, 3×3×3 k-mesh, 6 steps): 18 s on 4 vCPUs (Intel Xeon 6975P-C).", "r²SCAN single point with band energies, 2 runs (22 atoms, 3×3×3 k-mesh): 13 s (bands at 15 k-points) and 39 s (bands at 55 k-points) on 4 vCPUs (Intel Xeon).", "r²SCAN single point with band energies (22 atoms, 3×3×3 k-mesh, bands at 32 k-points): 9 s on 16 vCPUs (Intel Xeon Platinum 8259CL).", "r²SCAN+SOC single point with band energies (22 atoms, 3×3×3 k-mesh, bands at 11 k-points): 35 s on 4 vCPUs (Intel Xeon 6975P-C).", "Together these used 14 vCPU-minutes."]}}